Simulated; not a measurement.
{"reaction": "[LaF₅(H₂O)]²⁻ + F⁻ ⇌ [LaF₆(H₂O)]³⁻", "what": "Binding of F⁻, to give La(III) with 6 × fluoride, at a net charge of −3", "ligand": {"name": "fluoride", "as_a_neutral_molecule": "HF", "SMILES_without_its_movable_protons,_and_with_its_donors_numbered": "[F-:1]"}, "about": "An equilibrium in water at 25 °C and infinite dilution, of the sort that decides what wet etches, cleans and polishes dissolve and keep in solution. A complex here has one central atom, and is given in its lowest form found, with whatever number of bound waters that has. Ions and ligands are crossed to fill series, so many of these species would really precipitate, polymerise or react further, or form too slowly to be seen, and none of that is considered.", "series": ["Binding of F⁻, to give M(III) with 6 × fluoride, at a net charge of −3", "Binding of L, with a charge of −1, to give La(III) with 6 × L, at a net charge of −3", "Binding of F⁻, to give La(III) with n × fluoride, at a net charge of +3 − n"], "method": {"solvent": "There are two models of the water, both inside a continuum. The fuller one gives each solute 12 explicit outer waters, beyond any that are bound to its centre. The other has no outer waters. The continuum has no hydrogen bonds, and hydrates small or highly charged ions too weakly, so without outer waters a reaction that neutralises charge is often too favourable by many powers of ten.", "structures": "The learned potential OrbMol-v2, with a cheap continuum and corrections from DFT, searched the number of bound waters, the donors, the protons' places, the shape and the conformation. The lowest forms were then relaxed in B3LYP-D4 by PySCF, in C-PCM water with SMD's radii, with def2-SVP on H to F, def2-TZVP on heavier atoms (less the main groups' f functions), and diffuse functions on N, chalcogens and halogens. They were ranked by their free energy in ωB97M-V, the main method, less 8 kJ/mol for each bound water, which is our estimate of its gain from outer waters. The lowest was given outer waters, as were any close second and any likely form with one or two more bound waters, which may last only among outer ones. The lowest of those was then taken, by that method and the potential's vibrations, or by DFT's own where those were in doubt. It's used in every method. The model with no outer waters uses the form from which that cluster was begun, which needn't be its own lowest. Except under its clusters, a species is described below as it is with no outer waters.", "outer_waters": "The learned potential searched about 250 arrangements of the outer waters on that form, and B3LYP-D4 relaxed the whole of the likeliest cluster in which the solute keeps its protons and ligands. Its vibrations are from one-sided differences of DFT's forces, less the potential's estimate of their anharmonic error. A solute X has the chemical potential of X(H₂O)₁₂, less that of (H₂O)₁₂ at a twelfth of the liquid's concentration. One minimum so stands for the liquid's many arrangements. Bound waters may come off as it relaxes, which leaves more than 12 outer ones, and those further ones are subtracted at water's own chemical potential. The solute's conformation isn't searched again among the waters, so it may keep an inner hydrogen bond that they would really open. A free ligand, or an ion with only water's ligands, usually has the mean of two or three independent searches. Any CCSD(T) value with outer waters is ωB97M-V's, plus what CCSD(T) changes in the reaction without them, in which each proton is for this counted as H₃O⁺ less H₂O. There is none if a species has another form among the waters.", "free_energies": "All methods share the terms for nuclear motion: a rigid rotor with B3LYP-D4's unscaled harmonic vibrations, from differences of its forces, with Grimme's free-rotor entropy for modes under about 100 cm⁻¹. Small imaginary wavenumbers, which waters' nearly free turns often give, count as real. The terms include the spin's multiplicity and the symmetry number, which for a complex and its clusters is that of its donors on the nearest ideal polyhedron, halved if it's chiral and its ligand isn't. A linear complex has the whole molecule's, if that is larger. Other forms, conformers and orbital degeneracy aren't counted. Solutes are at 1 mol/L, and water is the pure liquid.", "stand_ins": "So it searched again, with a closed-shell element standing in for the centre, for the forms and outer waters of [LaF₅]²⁻, and for the forms and outer waters of [LaF₆]³⁻. DFT relaxed both results with the real element, and the second was taken if it was clearly lower or a new form.", "energies": "Final energies are single points by PySCF, in the def2-TZVPD basis with density fitting, in SMD's continuum of water at 25 °C, with SMD18's radii for Br and I and at least 2 Å for each metal. Elements past Kr have def2's scalar-relativistic core potentials, and there is no other relativity, no spin–orbit coupling and no counterpoise correction. The second continuum is C-PCM, with 1.2 times the van der Waals radii (1.32 Å for H, and at least 2.4 Å for metals) and no surface tensions. The values in a vacuum are on the same structures. There most ions with two or more negative charges don't bind their last electrons, which only the basis holds in.", "water": "With outer waters, a water molecule's chemical potential is the step from (H₂O)₁₂ to (H₂O)₁₃, by the means of about 16 searches of each. Without them, it's that of one molecule in the continuum, at 55.34 mol/L.", "properties": "Charges, spins and Wiberg's bond orders are of ωB97M-V's orbitals in SMD, in intrinsic atomic orbitals that are built on the free atoms' Hartree–Fock orbitals. The frontier levels are that calculation's too, where the lowest empty one is often a diffuse state, and the dipole is about the centre of mass.", "tests": "Of 464 species that were searched again with twice the starts, 13 came out over 14 kJ/mol lower with outer waters, which is 2.5 powers of ten in a constant, and 13 as much higher. The largest fall was 25 kJ/mol. Of 925 searches of outer waters on ions that had several, 1 ended over 25 kJ/mol above their middle one, or the lower of two. Such a stray is left out, but wouldn't be noticed in a complex with a ligand, which nearly always has only one. In 189 reactions with no outer waters, ωB97M-V/def2-QZVPPD was 2.9 kJ/mol from the main method on average (4.2% of their free energies' mean size). In 189 reactions with no outer waters, ωB97M-V by Psi4 was 0.9 kJ/mol from the main method on average (1.3% of their free energies' mean size).", "runs": "The runs below include those on rival forms, whose warnings needn't apply to the forms that are used."}, "results": [{"model": "with 12 outer waters", "equation": "[LaF₅(H₂O)]²⁻ + F⁻ ⇌ [LaF₆(H₂O)]³⁻", "known_error": "Against 553 binding constants that were measured, or follow from measured constants, ωB97M-V's values with 12 outer waters were 2.5 powers of ten off on average (50% of their mean size), with a mean error of +1.8. The other methods' average misses were: PBE0-D3(BJ) 3.3, r²SCAN-D4 2.9, CCSD(T) 2.5 (on 131). Between like-charged cases that differ only in the ion or the ligand, the 2741 changes were off by 67% of their measured mean size, and 92% of the 1754 of a power of ten or more had the right sign. Within one oxidation state, the 2708 changes were off by 67% of their measured mean size, and 92% of the 1736 of a power of ten or more had the right sign. The check of ωB97M-V, whose marks were 2 powers of ten, 50% and 85%, was missed. For the 270 with a ligand that we class, like this one, as binding by one donor, the mean error was +0.3, with a standard deviation of 1.9. For the 10 with this ion, the mean error was +0.7, with a standard deviation of 3.6. For the 44 with this ligand, the mean error was +0.1, with a standard deviation of 1.5. Too few have this case's charges to give an error for those.", "scatter": "Independent searches of one solute's outer waters scatter by about 6 kJ/mol, which here is a standard deviation of about 1.5 in the value.", "log₁₀ K of binding": {"ωB97M-V": -2.3, "PBE0-D3(BJ)": -4.1, "r²SCAN-D4": -2.4}, "agreement": "The 3 methods agree in sign, and span 1.8, or 78% of ωB97M-V's value. They share the structures and the model of the water, whose errors aren't in that spread."}, {"model": "with no outer waters", "equation": "[LaF₅]²⁻ + F⁻ ⇌ [LaF₆]³⁻", "known_error": "Against 553 binding constants that were measured, or follow from measured constants, ωB97M-V's values with no outer waters were 9.3 powers of ten off on average (185% of their mean size), with a mean error of +9.3. The other methods' average misses were: PBE0-D3(BJ) 10.0, r²SCAN-D4 10.1, LC-ωPBE-D3(BJ) 10.4, CCSD(T) 9.1 (on 188). Between like-charged cases that differ only in the ion or the ligand, the 2741 changes were off by 121% of their measured mean size, and 93% of the 1754 of a power of ten or more had the right sign. Within one oxidation state, the 2708 changes were off by 120% of their measured mean size, and 93% of the 1736 of a power of ten or more had the right sign. The check of ωB97M-V, whose marks were 2 powers of ten, 50% and 85%, was missed. For the 270 with a ligand that we class, like this one, as binding by one donor, the mean error was +6.9, with a standard deviation of 5.1. For the 10 with this ion, the mean error was +6.9, with a standard deviation of 5.5. For the 44 with this ligand, the mean error was +14.4, with a standard deviation of 3.7. Too few have this case's charges to give an error for those.", "log₁₀ K of binding": {"ωB97M-V": 5.1, "PBE0-D3(BJ)": 4.0, "r²SCAN-D4": 5.5, "LC-ωPBE-D3(BJ)": 3.9}, "agreement": "The 4 methods agree in sign, and span 1.6, or 31% of ωB97M-V's value. They share the structures and the model of the water, whose errors aren't in that spread.", "in_another_continuum": {"ωB97M-V in C-PCM": 9.5}}], "free_energy's_parts_kJ_per_mol": {"ωB97M-V energy in a vacuum": 473.1, "ωB97M-V SMD solvation": -528.6, "B3LYP-D4 nuclear motion, with spin and symmetry": 26.1, "total with no outer waters": -29.4, "ωB97M-V change to the model with outer waters": 42.6, "total with 12 outer waters": 13.2}, "second_search": {"about": "The species were searched again, with twice the starts and other random numbers, and their outer waters once more. The record's other values are the first search's.", "equation": "[LaF₅(H₂O)₂]²⁻ + F⁻ ⇌ [LaF₆]³⁻ + 2 H₂O", "ωB97M-V's log₁₀ K of binding": {"with 12 outer waters": -2.3, "with no outer waters": 4.8}, "ωB97M-V_free_energy_above_the_first_search's_form_with_no_outer_waters_kJ_per_mol": {"[LaF₅]²⁻": 0.3, "F⁻": 0.0, "[LaF₆]³⁻": 2.5}}, "species": [{"species": "[LaF₅]²⁻", "spin": "singlet", "coordination_number": 5, "shape": "trigonal bipyramidal", "bonds_to_the_centre": [{"donor": "F", "B3LYP-D4_lengths_Å": [2.338, 2.338, 2.34, 2.379, 2.38], "ωB97M-V_bond_orders": [0.47, 0.47, 0.47, 0.44, 0.44]}], "ωB97M-V_charges_e": {"La": 1.71, "F, on average": -0.74}, "ωB97M-V_levels_eV": {"highest filled": -11.024, "lowest empty": 0.728}, "ωB97M-V_dipole_D": 0.22, "ωB97M-V_SMD_solvation_energy_kJ_per_mol": -837.3, "B3LYP-D4_zero_point_energy_kJ_per_mol": 12.2, "B3LYP-D4_symmetric_stretch_of_the_bonds_to_the_centre_cm⁻¹": 362, "symmetry_number": 6, "searched": {"relaxations by the learned potential": 704, "constitutions ranked by DFT": 26, "forms that DFT began to relax": 32}, "its_clusters_with_outer_waters": [{"its_form_in_this_cluster": {"form": "[LaF₅(H₂O)]²⁻", "spin": "singlet", "shape": "octahedral", "donors": {"F": 5, "H₂O": 1}}, "hydrogen_bonds_given_to_the_outer_waters": 2, "hydrogen_bonds_taken_from_them": 9, "ωB97M-V_charge_on_them_e": -0.51, "B3LYP-D4_bonds_to_the_centre_Å": {"F": [2.351, 2.39, 2.413, 2.415, 2.418], "H₂O": [2.741]}, "ωB97M-V_chemical_potential_less_that_with_no_outer_waters_kJ_per_mol": -86.0}]}, {"species": "F⁻", "spin": "singlet", "ωB97M-V_most_negative_donor's_charge_e": -1.0, "ωB97M-V_levels_eV": {"highest filled": -10.196, "lowest empty": 3.901}, "ωB97M-V_dipole_D": 0.0, "ωB97M-V_SMD_solvation_energy_kJ_per_mol": -358.7, "B3LYP-D4_zero_point_energy_kJ_per_mol": 0.0, "symmetry_number": 1, "its_clusters_with_outer_waters": [{"hydrogen_bonds_given_to_the_outer_waters": 0, "hydrogen_bonds_taken_from_them": 5, "ωB97M-V_charge_on_them_e": -0.36, "ωB97M-V_chemical_potential_less_that_with_no_outer_waters_kJ_per_mol": -73.5}, {"hydrogen_bonds_given_to_the_outer_waters": 0, "hydrogen_bonds_taken_from_them": 4, "ωB97M-V_charge_on_them_e": -0.35, "ωB97M-V_chemical_potential_less_that_with_no_outer_waters_kJ_per_mol": -68.4}, {"hydrogen_bonds_given_to_the_outer_waters": 0, "hydrogen_bonds_taken_from_them": 4, "ωB97M-V_charge_on_them_e": -0.33, "ωB97M-V_chemical_potential_less_that_with_no_outer_waters_kJ_per_mol": -70.5}]}, {"species": "[LaF₆]³⁻", "spin": "singlet", "coordination_number": 6, "shape": "octahedral", "bonds_to_the_centre": [{"donor": "F", "B3LYP-D4_lengths_Å": [2.395, 2.396, 2.397, 2.397, 2.397, 2.398], "ωB97M-V_bond_orders": [0.42, 0.42, 0.42, 0.42, 0.42, 0.42]}], "ωB97M-V_charges_e": {"La": 1.57, "F, on average": -0.76}, "ωB97M-V_levels_eV": {"highest filled": -10.897, "lowest empty": 0.838}, "ωB97M-V_dipole_D": 0.05, "ωB97M-V_SMD_solvation_energy_kJ_per_mol": -1724.6, "B3LYP-D4_zero_point_energy_kJ_per_mol": 13.6, "B3LYP-D4_symmetric_stretch_of_the_bonds_to_the_centre_cm⁻¹": 347, "symmetry_number": 24, "searched": {"relaxations by the learned potential": 704, "constitutions ranked by DFT": 20, "forms that DFT began to relax": 20}, "B3LYP-D4_harmonic_wavenumbers_cm⁻¹": "8i 31 35 46 54 57 79 82 84 286 288 289 290 291 347", "B3LYP-D4_atoms_Å": "La 0.000 0.000 0.000; F 1.776 1.480 0.633; F 0.841 -1.656 1.515; F -1.773 -1.485 -0.634; F -1.371 0.902 1.746; F -0.837 1.655 -1.516; F 1.374 -0.908 -1.741", "forms_compared_with_outer_waters": {"about": "Each is from its own search, and as DFT left it. Their free energies are by ωB97M-V and the learned potential's vibrations, and are unsure by about 10 kJ/mol. ", "forms": [{"form": "[LaF₆(H₂O)]³⁻", "spin": "singlet", "shape": "capped trigonal prismatic", "donors": {"F": 6, "H₂O": 1}, "free_energy_kJ_per_mol": 0}, {"form": "[LaF₆]³⁻", "spin": "singlet", "shape": "octahedral", "donors": {"F": 6}, "free_energy_kJ_per_mol": 3}]}, "its_clusters_with_outer_waters": [{"its_form_in_this_cluster": {"form": "[LaF₆(H₂O)]³⁻", "spin": "singlet", "shape": "capped trigonal prismatic", "donors": {"F": 6, "H₂O": 1}}, "hydrogen_bonds_given_to_the_outer_waters": 2, "hydrogen_bonds_taken_from_them": 11, "ωB97M-V_charge_on_them_e": -0.71, "B3LYP-D4_bonds_to_the_centre_Å": {"F": [2.383, 2.393, 2.425, 2.459, 2.486, 2.513], "H₂O": [2.751]}, "ωB97M-V_chemical_potential_less_that_with_no_outer_waters_kJ_per_mol": -114.3}], "the_first_cluster's_B3LYP-D4_atoms_Å": "La 0.000 0.000 0.000; F 0.962 2.185 0.165; F 0.902 -1.740 1.356; F -2.060 -1.337 0.387; F -0.760 0.791 2.163; F -1.617 1.373 -1.347; F 2.215 -0.284 -1.030; O -0.285 -1.546 -2.257; H -0.642 -0.911 -2.925; H -1.009 -2.193 -2.098; O 2.841 1.450 -2.921; H 2.597 0.746 -2.269; H 2.860 2.267 -2.365; O -1.304 0.482 -3.824; H -0.515 0.943 -4.197; H -1.466 0.916 -2.951; O -1.986 3.153 2.070; H -1.475 2.305 2.099; H -1.904 3.465 1.140; O 4.347 0.045 0.388; H 3.539 -0.097 -0.186; H 5.022 -0.554 0.036; O -3.920 0.378 -0.363; H -3.366 -0.360 -0.005; H -3.228 0.900 -0.827; O -2.896 -0.042 3.528; H -3.562 0.522 3.082; H -2.063 0.197 3.053; O 3.084 -1.082 2.674; H 2.248 -1.351 2.213; H 3.614 -0.677 1.956; O -4.429 1.808 1.960; H -3.624 2.376 2.017; H -4.304 1.315 1.113; O 2.785 3.523 -1.094; H 3.616 3.308 -0.614; H 2.074 3.042 -0.586; O 0.943 1.758 -4.811; H 1.288 1.334 -5.610; H 1.654 1.631 -4.123; O -2.321 -3.229 -1.350; H -2.307 -2.534 -0.633; H -3.168 -3.111 -1.803; O -1.837 3.883 -0.631; H -1.760 2.948 -0.958; H -2.711 4.179 -0.924; O 5.093 2.678 0.267; H 5.870 2.734 -0.310; H 4.871 1.713 0.300"}], "run_times": ["a search by a learned potential (OrbMol-v2, with a cheap continuum), with single points by B3LYP-D4 in C-PCM water in PySCF, 3 runs (3 to 15 atoms): 18 to 133 s each on 8 vCPUs (AMD EPYC).", "relaxation of the likeliest forms by B3LYP-D4 in C-PCM water, in PySCF, 2 runs (3 to 9 atoms): 17 to 354 s each on 4 vCPUs (AMD EPYC).", "a search by a learned potential (OrbMol-v2, with a cheap continuum), with single points and forces by B3LYP-D4 in C-PCM water in PySCF, 2 runs (16 to 18 atoms): 347 to 386 s each on 8 vCPUs (AMD EPYC).", "relaxation of the likeliest forms by B3LYP-D4 in C-PCM water, in PySCF, 15 runs (10 to 18 atoms): 38 to 878 s each on 8 vCPUs (AMD EPYC, Intel Xeon).", "a search by a learned potential (OrbMol-v2, with a cheap continuum and a closed-shell stand-in for the centre), with single points by B3LYP-D4 in C-PCM water in PySCF, 2 runs (12 to 13 atoms): 149 to 153 s each on 8 vCPUs (AMD EPYC).", "a search by a learned potential (OrbMol-v2, with a cheap continuum and a closed-shell stand-in for the centre), with single points and forces by B3LYP-D4 in C-PCM water in PySCF, 2 runs (16 to 18 atoms): 311 to 314 s each on 8 vCPUs (AMD EPYC, Intel Xeon).", "vibrations by B3LYP-D4 in C-PCM water, in PySCF, 5 runs (3 to 7 atoms): 5 to 103 s each on 4 vCPUs (AMD EPYC).", "def2-TZVPD single points in PySCF, in four functionals in SMD water, and in ωB97M-V also in C-PCM and a vacuum, 14 runs (1 to 7 atoms): 8 to 276 s each on 4 vCPUs (AMD EPYC, Intel Xeon).", "a search for forms with more bound waters by a learned potential (OrbMol-v2, with a cheap continuum), with single points by B3LYP-D4 in C-PCM water in PySCF, 4 runs (12 to 13 atoms): 35 to 45 s each on 8 vCPUs (AMD EPYC).", "a search of outer waters by a learned potential (OrbMol-v2, with a cheap continuum), 12 runs (37 to 49 atoms): 264 to 992 s each on 32 vCPUs (AMD EPYC, Intel Xeon).", "relaxation with outer waters by B3LYP-D4 in C-PCM water, in PySCF, 20 runs (37 to 49 atoms): 219 to 1,812 s each on 16 vCPUs (AMD EPYC, Intel Xeon).", "a search of outer waters by a learned potential (OrbMol-v2, with a cheap continuum), with a closed-shell stand-in for the centre, 8 runs (42 to 49 atoms): 441 to 1,438 s each on 32 vCPUs (AMD EPYC, Intel Xeon).", "def2-TZVPD single points in PySCF, in three functionals in SMD water, 8 runs (42 to 49 atoms): 580 to 1,273 s each on 16 vCPUs (AMD EPYC, Intel Xeon).", "vibrations with outer waters by B3LYP-D4 in C-PCM water, in PySCF, 10 runs (37 to 49 atoms): 558 to 2,019 s each on 32 vCPUs (AMD EPYC, Intel Xeon).", "single point by B3LYP-D4 in C-PCM water, in PySCF (1 atoms): 10 s on 4 vCPUs (AMD EPYC).", "def2-TZVPD single points in PySCF, in three functionals in SMD water, 4 runs (37 atoms): 484 to 528 s each on 8 vCPUs (AMD EPYC).", "a search by a learned potential (OrbMol-v2, with a cheap continuum), with single points by B3LYP-D4 in C-PCM water in PySCF, 2 runs (10 to 15 atoms): 63 to 80 s each on 16 vCPUs (Intel Xeon).", "a search by a learned potential (OrbMol-v2, with a cheap continuum), with single points and forces by B3LYP-D4 in C-PCM water in PySCF, 2 runs (16 to 18 atoms): 178 to 253 s each on 16 vCPUs (AMD EPYC).", "a search by a learned potential (OrbMol-v2, with a cheap continuum and a closed-shell stand-in for the centre), with single points by B3LYP-D4 in C-PCM water in PySCF, 2 runs (10 to 12 atoms): 122 to 132 s each on 16 vCPUs (AMD EPYC).", "a search by a learned potential (OrbMol-v2, with a cheap continuum and a closed-shell stand-in for the centre), with single points and forces by B3LYP-D4 in C-PCM water in PySCF, 2 runs (16 to 18 atoms): 251 to 365 s each on 16 vCPUs (AMD EPYC)."]}